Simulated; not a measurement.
{"formula": "CaCu4P2", "space_group": "P4_2/mnm", "property": "orbital make-up of the electronic states", "method": {"name": "r²SCAN, with Löwdin's projections of the states", "program": "our DFT code", "known_error": "In our tests on 61 crystals, our DFT code and VASP agreed within 0.05 eV on a centre and 1 point on a share nine times in ten, but another choice of orbitals often changes a share by 10 to 60% of itself, and typically moves a centre by 0.1 eV, or by 0.3 for an early metal's d and 0.7 for a metal's p."}, "notes": ["Our DFT code projects the states on free atoms' orbitals, made orthogonal by Löwdin's method, and our own script averages over energy, so counts and shares are approximate.", "A shell's centre is the mean energy of the middle 80% of its filled states, over all its element's atoms, and its marks are the means around their 10% and 90% points. Its count includes its share of the bonds, so a formally empty shell has one too.", "Energies are from the Fermi level, and states are counted down to −12 eV, or −17 for P 3p. A shell may have gaps between its marks, so its centre is a mean and needn't be a level. Weight in a distant band can pull a mark far out, and the centre too.", "Densities of states are of both spins, and are converged to about 5%, except beside narrow peaks and in dips. Those at the Fermi level are averaged over about 0.1 eV, so beside a steep edge they take in its tail.", "The rest of the states lies in shells that aren't named, such as most elements' outer s, or in no orbital, as between the atoms. Most metals' empty p shells aren't projected on, so their neighbours' counts and shares take in part of that weight.", "The empty d shell of Ca is projected on for the shares, and not for the counts.", "The d shell of Ca is wide enough to take in part of the neighbours' states, so its weight at the Fermi level can be too high."], "caution": "The crystal's structure or ground state is in some doubt; see the notes after the results.", "structure": {"cell": {"a": 7.256, "c": 3.769}, "sites": [["Ca", "2a", 0, 0, 0], ["Cu", "8i", 0.1639, 0.5834, 0], ["P", "4f", 0.2805, 0.2805, 0]], "relaxed_in": "r²SCAN", "starting_structure": "a calculated one from the Materials Project"}, "values": {"filled_shells": {"Cu 3d": {"electrons_per_atom": 9.8, "centre_eV": -3.49, "lower_mark_eV": -4.9, "upper_mark_eV": -2.2}, "P 3p": {"electrons_per_atom": 4.5, "centre_eV": -4.09, "lower_mark_eV": -6.8, "upper_mark_eV": -1.0}}, "states_at_the_fermi_level_per_eV_per_atom": 0.17, "mean_states_per_eV_per_atom_in_ranges_from_the_fermi_level": {"−1.5 to 0 eV": 0.38, "−0.3 to 0 eV": 0.17, "0 to 0.3 eV": 0.17, "0 to 1.5 eV": 0.21}, "shares_at_the_fermi_level_percent": {"P 3p": 39, "Cu 3d": 29, "Ca 3d": 10, "the rest": 22}, "states_at_the_fermi_level_per_eV_per_atom_of_its_element": {"Ca 3d": 0.11, "Cu 3d": 0.084, "P 3p": 0.23}}, "ground_state": {"method": "r²SCAN", "program": "our DFT code", "energy_above_hull_meV_per_atom": 0, "magnetic_order": "none"}, "notes_on_the_results": {"notes": ["Within 1.5 eV of the Fermi level the density of states, per eV and atom and averaged over about 0.1 eV, is highest (0.68) at −1.10 eV. Within 1.5 eV of the Fermi level it is lowest (0.15) at +0.70 eV.", "The remaining notes are on the crystal's structure and ground state.", "Learned potentials relaxed some other structures of this formula and put them higher, and DFT didn't calculate them, so one may still be lower."]}, "run_times": {"this_property": ["Our DFT code, r²SCAN single point with density of states, 2 runs (14 atoms, 250 k-points, 1,377-point k-mesh for the density of states): 20 s each on 16 vCPUs (AMD EPYC).", "Of these, the runs added for the analysis of the shells (methods run: r²SCAN) used 5.3 vCPU-minutes.", "Of these, the runs added for the analysis of the Fermi level (methods run: r²SCAN) used 5.3 vCPU-minutes.", "A calculation may also rest on runs that weren't added for it."]}}